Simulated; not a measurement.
{"title": "Electromigration barriers: the Al adatom on Al3Sc(110)", "crystal": {"formula": "Al3Sc", "structure": "L12", "space group": "Pm-3m (221)", "r²SCAN conventional cell's edges in Å, and its angles": [4.087, 4.087, 4.087, 90.0, 90.0, 90.0]}, "face": "An ideal cut, bare and relaxed, with no search for a reconstruction or segregation. It has Al outermost. Of this plane's 2 ideal cuts it's the lowest in r²SCAN, at the exact composition. Those cuts are all between whole layers. A face with only part of its top layer wasn't among them, and can be lower.", "method": "Plane-wave PAW DFT, in a periodic slab of 84 atoms, 8.7 Å thick, with its lowest layers held, about 15 Å of vacuum and a dipole correction, at the perfect crystal's lattice at 0 K, with no spin–orbit coupling or zero-point energy. The learned potential PET-MAD proposed the starting structures, and gives none of the values. Structures and vibrations are r²SCAN's, without spin, with 0.25 eV of Gaussian smearing and k-points about 0.26 Å⁻¹ apart. Energies are single points on an interpolated mesh that is twice as fine, extrapolated from 0.15 eV of smearing to none, each with a search for lower electronic and magnetic states at 0.27 Å⁻¹. PBEsol and RPBE take those structures, scaled to their own volumes of the crystal. The smooth cutoff's middle is 360 eV in r²SCAN and 360 eV in the others. The vibrations of the saddle of hop 3 were run separately, in 1 minute on an H100, and aren't among its listed runs.", "lab_check": "This method missed its lab check. The main method differed from 11 measured barriers of a metal's own adatom, on faces of Al, Cu, Ir, Rh and W, by 22% on average (9 too high), and gave no value for 1 more. Our limit for passing is 20%. Vacancies, formation energies and compounds' faces are unchecked.", "our_tests": "In r²SCAN, on pure metals, larger slabs moved 47 defects' easiest barriers on average by 5% of their mean size (0.29 eV at most, and 8 by over 10%), their formation energies by 10% (0.22 eV, and 22), and 39 activation energies by 4% (0.28 eV, and 7). Denser k-points moved barriers and activation energies by under 1% on average, and δD's prefactor by up to twofold. Compounds' faces weren't tested so. A search can miss a lower form or route. ", "about": "As this defect travels it carries 1 Al atom with it. A migration barrier is the highest saddle of the lowest route found on which the defect advances without end, over the lowest form that has the same atoms, which needn't lie on that route. How much it carries depends on its number too, so the activation energy adds its formation energy, with atoms taken from or given to the bulk. That is an effective energy at 300 °C, with the chemical potentials that the bulk's single defects set at the exact composition. δD is its number per area in equilibrium, with its vibrations' entropy, times its diffusion coefficient and an atom's volume, on a terrace with no steps or thermal expansion. Neither δD nor the activation energy is given where it forms for under 0.15 eV in this slab, since a face with so cheap a defect wouldn't stay as it was cut. Rates are from classical harmonic transition-state theory, with the forms in equilibrium with each other, and are poor for barriers under about 0.15 eV. All methods use r²SCAN's vibrations of all the free atoms, in which any mode under 1.0 THz counts as that, but for a saddle's unstable one. Diffusion is that of a walk on the listed hops. A hop with no prefactor of its own takes that of r²SCAN's limiting one, and a form with no vibrations of its own takes the entropy of r²SCAN's lowest. The walk's count of parallel paths can be threefold off. The temperatures stand for a working chip, an accelerated test and the hottest step in making its wiring, at zero pressure. The current's force isn't calculated here. Lengths are in Å, volumes in Å³, charges in e and moments in μB. Bader charges are rough, and are left out where the program found their basins unstable.", "search": {"about": "The potential tried the extra atom's hops, alone and in exchange with a neighbour. The defect could have at most two further misplaced atoms or empty sites, within about 5 Å, and no deeper than 1.6 Å. It sought no saddle over 7 eV. r²SCAN screened the likely hops by single points, and refined the lowest routes by climbing-image elastic bands.", "on the potential": {"forms": 5, "elastic bands": 14}, "in r²SCAN": {"single points": 9, "relaxations": 4, "elastic bands": 5}}, "supercell": [[12.2599, 0.0, 0.0], [0.0, 11.5588, 0.0], [0.0, 0.0, 24.0]], "top layers of the clean face, in r²SCAN": {"Al": {"mean Bader charge": -0.25}, "Sc": {"mean Bader charge": 1.28}}, "forms, with energies over each method's lowest": [{"form": 1, "energy, eV": {"r²SCAN": 0.0, "PBEsol": 0.0, "RPBE": 0.0}, "in r²SCAN": {"parts": [{"part": "Al adatom", "height over the top": 1.19, "straight beneath": "Al, 2.7 down", "neighbours": {"Al": "1 at 2.67, 4 at 2.72"}, "Bader charge": -0.15}], "structure": {"elements, in order": "Al30Sc6Al37Sc12", "positions": [[2.0433, 1.4448, 6.5], [2.0433, 4.3345, 6.5], [0.0, 2.8897, 7.9448], [2.0433, 4.3345, 9.3897], [2.0433, 1.4448, 9.3897], [2.0433, 7.2242, 6.5], [2.0433, 10.1139, 6.5], [0.0, 8.6691, 7.9448], [2.0433, 10.1139, 9.3897], [2.0433, 7.2242, 9.3897], [6.13, 1.4448, 6.5], [6.13, 4.3345, 6.5], [4.0866, 2.8897, 7.9448], [6.13, 4.3345, 9.3897], [6.13, 1.4448, 9.3897], [6.13, 7.2242, 6.5], [6.13, 10.1139, 6.5], [4.0866, 8.6691, 7.9448], [6.13, 10.1139, 9.3897], [6.13, 7.2242, 9.3897], [10.2166, 1.4448, 6.5], [10.2166, 4.3345, 6.5], [8.1733, 2.8897, 7.9448], [10.2166, 4.3345, 9.3897], [10.2166, 1.4448, 9.3897], [10.2166, 7.2242, 6.5], [10.2166, 10.1139, 6.5], [8.1733, 8.6691, 7.9448], [10.2166, 10.1139, 9.3897], [10.2166, 7.2242, 9.3897], [0.0, 0.0, 7.9448], [0.0, 5.7794, 7.9448], [4.0866, 0.0, 7.9448], [4.0866, 5.7794, 7.9448], [8.1733, 0.0, 7.9448], [8.1733, 5.7794, 7.9448], [0.0, -0.0068, 10.8422], [2.0404, 1.4584, 12.3171], [2.0402, 4.3216, 12.3171], [0.0002, 2.8903, 13.6624], [2.0318, 4.3022, 15.1937], [2.0316, 1.4795, 15.1971], [0.0002, 5.7863, 10.842], [2.0395, 7.2369, 12.3394], [2.0391, 10.1021, 12.3395], [0.0, 8.6698, 13.9772], [2.0442, 10.062, 15.1499], [2.0436, 7.2759, 15.1497], [4.0967, -0.0002, 10.8569], [6.1298, 1.455, 12.3506], [6.1301, 4.3247, 12.3505], [4.056, 2.8897, 14.0106], [6.1302, 4.2814, 15.161], [6.13, 1.4976, 15.1613], [4.0969, 5.7799, 10.8567], [6.1302, 7.2475, 12.3518], [6.1299, 10.091, 12.3518], [4.0934, 8.6691, 13.9901], [6.13, 10.0801, 15.1491], [6.1302, 7.2583, 15.1492], [8.1633, -0.0002, 10.8567], [10.2196, 1.4581, 12.3168], [10.2201, 4.3214, 12.3172], [8.2044, 2.8897, 14.0109], [10.2284, 4.3023, 15.1948], [10.2285, 1.4791, 15.1964], [8.1634, 5.7799, 10.8568], [10.2207, 7.2368, 12.3392], [10.221, 10.1018, 12.3397], [8.1668, 8.6692, 13.9899], [10.216, 10.0628, 15.1503], [10.2162, 7.2765, 15.1494], [0.0002, 2.8928, 16.3289], [0.0001, 2.8898, 10.8546], [0.0, 0.0134, 13.7208], [0.0001, 8.6691, 10.8852], [0.0002, 5.7678, 13.7198], [4.089, 2.8899, 10.9079], [4.0723, 0.0034, 13.7317], [4.0871, 8.6692, 10.8951], [4.0728, 5.7764, 13.7312], [8.171, 2.8898, 10.908], [8.1877, 0.0034, 13.7313], [8.1729, 8.6692, 10.8952], [8.1877, 5.7764, 13.7313]]}}}, {"form": 2, "energy, eV": {"r²SCAN": 0.76, "PBEsol": 0.68, "RPBE": 0.63}, "in r²SCAN": {"parts": [{"part": "Al adatom", "height over the top": 1.48, "straight beneath": "Sc, 3.0 down", "neighbours": {"Al": "4 at 2.81", "Sc": "1 at 3.04"}}]}}], "hops, with energies likewise": [{"hop": 1, "from form": 2, "to form": 1, "moves": ["Al goes 2.9 Å"], "saddle, eV": {"r²SCAN": 0.78, "PBEsol": 0.69, "RPBE": 0.65}, "r²SCAN Vineyard prefactor from form 1, THz": 19.0}, {"hop": 2, "from form": 1, "to form": 1, "moves": ["Al goes 2.74 Å, from Al's site to off the sites", "Al goes 2.74 Å, from off the sites to Al's site"], "saddle, eV": {"r²SCAN": 1.07, "PBEsol": 0.9, "RPBE": 0.88}, "r²SCAN Vineyard prefactor from form 1, THz": 34.0}, {"hop": 3, "from form": 2, "to form": 2, "moves": ["Al goes 4.09 Å"], "saddle, eV": {"r²SCAN": 1.18, "PBEsol": 1.2, "RPBE": 0.96}, "r²SCAN Vineyard prefactor from form 1, THz": 5.2}], "directions": {"along [001]": {"the hops in one period of r²SCAN's route, each in some orientation and sense": [2], "limiting hop": {"r²SCAN": 2, "PBEsol": 2, "RPBE": 2}, "migration barrier, eV": {"r²SCAN": 1.07, "PBEsol": 0.9, "RPBE": 0.88, "spread": "0.19 eV, or 20% of their mean size"}, "activation energy, with its formation, eV": {"r²SCAN": 1.28, "PBEsol": 1.13, "RPBE": 1.06, "spread": "0.22 eV, or 19% of their mean size"}, "rates": {"r²SCAN unstable mode, i THz": 2.7, "r²SCAN Vineyard prefactor from form 1, in the fixed cell, THz": 34.0, "log10 of the passages over one such saddle each way, per second, over the number of defects in the lowest form": {"100 °C": {"r²SCAN": -0.9, "PBEsol": 1.4, "RPBE": 1.6, "spread": 2.5}, "300 °C": {"r²SCAN": 4.1, "PBEsol": 5.6, "RPBE": 5.8, "spread": 1.7}, "400 °C": {"r²SCAN": 5.5, "PBEsol": 6.8, "RPBE": 6.9, "spread": 1.4}}}, "log10 of the defect's own diffusion coefficient at 300 °C, in cm²/s": {"r²SCAN": -10.7, "PBEsol": -9.2, "RPBE": -9.0}, "log10 of δD, in cm³/s": {"100 °C": {"r²SCAN": -26.2, "PBEsol": -24.1, "RPBE": -23.3, "spread": 2.9}, "300 °C": {"r²SCAN": -20.2, "PBEsol": -18.8, "RPBE": -18.3, "spread": 1.9}, "400 °C": {"r²SCAN": -18.5, "PBEsol": -17.4, "RPBE": -16.9, "spread": 1.6}}, "limiting saddle, in r²SCAN": {"moving atoms": [{"element": "Al", "off the straight line": 0.63, "neighbours": {"Al": "1 at 2.62, 1 at 2.67, 1 at 2.79, 1 at 2.89", "Sc": "1 at 2.90"}, "Bader charge": -0.16}, {"element": "Al", "off the straight line": 0.63, "neighbours": {"Al": "1 at 2.62, 1 at 2.67, 1 at 2.79, 1 at 2.89", "Sc": "1 at 2.90"}, "Bader charge": -0.16}], "structure": {"elements, in order": "Al30Sc6Al37Sc12", "positions": [[2.0433, 1.4448, 6.5], [2.0433, 4.3345, 6.5], [0.0, 2.8897, 7.9448], [2.0433, 4.3345, 9.3897], [2.0433, 1.4448, 9.3897], [2.0433, 7.2242, 6.5], [2.0433, 10.1139, 6.5], [0.0, 8.6691, 7.9448], [2.0433, 10.1139, 9.3897], [2.0433, 7.2242, 9.3897], [6.13, 1.4448, 6.5], [6.13, 4.3345, 6.5], [4.0866, 2.8897, 7.9448], [6.13, 4.3345, 9.3897], [6.13, 1.4448, 9.3897], [6.13, 7.2242, 6.5], [6.13, 10.1139, 6.5], [4.0866, 8.6691, 7.9448], [6.13, 10.1139, 9.3897], [6.13, 7.2242, 9.3897], [10.2166, 1.4448, 6.5], [10.2166, 4.3345, 6.5], [8.1733, 2.8897, 7.9448], [10.2166, 4.3345, 9.3897], [10.2166, 1.4448, 9.3897], [10.2166, 7.2242, 6.5], [10.2166, 10.1139, 6.5], [8.1733, 8.6691, 7.9448], [10.2166, 10.1139, 9.3897], [10.2166, 7.2242, 9.3897], [0.0, 0.0, 7.9448], [0.0, 5.7794, 7.9448], [4.0866, 0.0, 7.9448], [4.0866, 5.7794, 7.9448], [8.1733, 0.0, 7.9448], [8.1733, 5.7794, 7.9448], [-0.0022, -0.0078, 10.8445], [2.0433, 1.4493, 12.2776], [2.0433, 4.3155, 12.314], [-0.0262, 2.8602, 13.7447], [3.3508, 4.1101, 15.9784], [2.0433, 1.6771, 15.1195], [-0.0092, 5.7798, 10.8432], [2.0433, 7.2071, 12.3454], [2.0433, 10.0861, 12.3357], [0.0007, 8.661, 13.9969], [2.0432, 10.0475, 15.1532], [2.0432, 7.2012, 15.168], [4.0889, -0.0078, 10.8445], [6.1275, 1.4587, 12.3434], [6.1349, 4.312, 12.3549], [4.1128, 2.8602, 13.7448], [6.0476, 4.2498, 15.2837], [6.0942, 1.5079, 15.1783], [4.0959, 5.7798, 10.8432], [6.1431, 7.2381, 12.3478], [6.1273, 10.0933, 12.3512], [4.0859, 8.661, 13.9972], [6.114, 10.088, 15.1465], [6.1421, 7.2712, 15.1471], [8.1733, 0.0019, 10.8571], [10.219, 1.4588, 12.3434], [10.2117, 4.312, 12.3549], [8.1734, 2.8796, 14.0414], [10.2991, 4.2497, 15.2836], [10.2525, 1.5079, 15.1783], [8.1733, 5.7795, 10.869], [10.2035, 7.2381, 12.3478], [10.2193, 10.0933, 12.3512], [8.1733, 8.6769, 13.9918], [10.2327, 10.088, 15.1465], [10.2045, 7.2713, 15.1471], [0.7358, 4.11, 15.9784], [-0.0021, 2.8887, 10.8581], [0.0384, -0.0039, 13.7224], [-0.0007, 8.6621, 10.8978], [-0.0043, 5.7717, 13.7138], [4.0887, 2.8887, 10.8581], [4.0482, -0.0039, 13.7225], [4.0874, 8.6621, 10.8979], [4.0909, 5.7717, 13.7138], [8.1733, 2.8902, 10.9123], [8.1733, 0.0083, 13.7369], [8.1733, 8.6726, 10.8908], [8.1733, 5.7649, 13.7794]]}}}, "across [001]": {"the hops in one period of r²SCAN's route, each in some orientation and sense": [1, 1], "limiting hop": {"r²SCAN": 1, "PBEsol": 1, "RPBE": 1}, "migration barrier, eV": {"r²SCAN": 0.78, "PBEsol": 0.69, "RPBE": 0.65, "spread": "0.13 eV, or 18% of their mean size"}, "activation energy, with its formation, eV": {"r²SCAN": 0.99, "PBEsol": 0.91, "RPBE": 0.83, "spread": "0.16 eV, or 18% of their mean size"}, "rates": {"r²SCAN unstable mode, i THz": 1.8, "r²SCAN Vineyard prefactor from form 1, in the fixed cell, THz": 19.0, "log10 of the passages over one such saddle each way, per second, over the number of defects in the lowest form": {"100 °C": {"r²SCAN": 2.8, "PBEsol": 4.0, "RPBE": 4.5, "spread": 1.7}, "300 °C": {"r²SCAN": 6.4, "PBEsol": 7.2, "RPBE": 7.6, "spread": 1.2}, "400 °C": {"r²SCAN": 7.4, "PBEsol": 8.1, "RPBE": 8.4, "spread": 1.0}}}, "log10 of the defect's own diffusion coefficient at 300 °C, in cm²/s": {"r²SCAN": -8.3, "PBEsol": -7.6, "RPBE": -7.2}, "log10 of δD, in cm³/s": {"100 °C": {"r²SCAN": -22.6, "PBEsol": -21.5, "RPBE": -20.4, "spread": 2.2}, "300 °C": {"r²SCAN": -17.9, "PBEsol": -17.2, "RPBE": -16.5, "spread": 1.4}, "400 °C": {"r²SCAN": -16.6, "PBEsol": -16.0, "RPBE": -15.4, "spread": 1.2}}, "limiting saddle, in r²SCAN": {"moving atoms": [{"element": "Al", "off the straight line": 0.0, "neighbours": {"Al": "2 at 2.65, 2 at 3.10", "Sc": "1 at 3.00"}, "Bader charge": -0.16}], "structure": {"elements, in order": "Al30Sc6Al37Sc12", "positions": [[2.0433, 1.4448, 6.5], [2.0433, 4.3345, 6.5], [0.0, 2.8897, 7.9448], [2.0433, 4.3345, 9.3897], [2.0433, 1.4448, 9.3897], [2.0433, 7.2242, 6.5], [2.0433, 10.1139, 6.5], [0.0, 8.6691, 7.9448], [2.0433, 10.1139, 9.3897], [2.0433, 7.2242, 9.3897], [6.13, 1.4448, 6.5], [6.13, 4.3345, 6.5], [4.0866, 2.8897, 7.9448], [6.13, 4.3345, 9.3897], [6.13, 1.4448, 9.3897], [6.13, 7.2242, 6.5], [6.13, 10.1139, 6.5], [4.0866, 8.6691, 7.9448], [6.13, 10.1139, 9.3897], [6.13, 7.2242, 9.3897], [10.2166, 1.4448, 6.5], [10.2166, 4.3345, 6.5], [8.1733, 2.8897, 7.9448], [10.2166, 4.3345, 9.3897], [10.2166, 1.4448, 9.3897], [10.2166, 7.2242, 6.5], [10.2166, 10.1139, 6.5], [8.1733, 8.6691, 7.9448], [10.2166, 10.1139, 9.3897], [10.2166, 7.2242, 9.3897], [0.0, 0.0, 7.9448], [0.0, 5.7794, 7.9448], [4.0866, 0.0, 7.9448], [4.0866, 5.7794, 7.9448], [8.1733, 0.0, 7.9448], [8.1733, 5.7794, 7.9448], [0.0, 0.0082, 10.85], [2.0438, 1.4605, 12.3338], [2.0555, 4.3108, 12.3452], [0.0, 2.9285, 13.976], [2.0893, 4.3075, 15.248], [2.0306, 1.496, 15.1474], [0.0, 5.7829, 10.8158], [2.0482, 7.2432, 12.3372], [2.035, 10.0968, 12.3382], [0.0, 8.6662, 13.8975], [2.0143, 10.0299, 15.1615], [1.9806, 7.2174, 15.1982], [4.086, -0.0021, 10.8601], [6.1299, 1.4569, 12.3526], [6.1299, 4.3118, 12.3448], [4.0869, 2.8864, 13.9956], [6.1299, 4.2867, 15.155], [6.1299, 1.4848, 15.1576], [4.0978, 5.7778, 10.8522], [6.1299, 7.2442, 12.343], [6.1299, 10.086, 12.3558], [4.0771, 8.6559, 14.0223], [6.1299, 10.0685, 15.1511], [6.1299, 7.255, 15.1441], [8.1739, -0.0022, 10.8601], [10.2161, 1.4605, 12.3338], [10.2044, 4.3108, 12.3452], [8.173, 2.8864, 13.9956], [10.1705, 4.3075, 15.248], [10.2293, 1.496, 15.1474], [8.1621, 5.7778, 10.8522], [10.2117, 7.2431, 12.3372], [10.2249, 10.0967, 12.3382], [8.1828, 8.6559, 14.0224], [10.2456, 10.0299, 15.1615], [10.2793, 7.2173, 15.1982], [0.0, 5.2605, 16.5678], [0.0, 2.8961, 10.9063], [0.0, 0.0121, 13.7192], [0.0, 8.6737, 10.8753], [0.0, 5.7808, 13.613], [4.0881, 2.8851, 10.8969], [4.0705, -0.0084, 13.7364], [4.0872, 8.6691, 10.8974], [4.0825, 5.7786, 13.7173], [8.1718, 2.885, 10.8969], [8.1893, -0.0084, 13.7364], [8.1727, 8.6691, 10.8974], [8.1774, 5.7786, 13.7173]]}}}}, "for reference, copper's adatom on (111), calculated alike": {"migration barrier, eV": {"r²SCAN": 0.05, "PBEsol": 0.05, "RPBE": 0.05}, "activation energy, with its formation, eV": {"r²SCAN": 0.94, "PBEsol": 0.99, "RPBE": 0.75}}, "run_times": ["r²SCAN relaxation of the crystal, and its stresses in each functional, in the DFT code (4 atoms): 18 s on 16 vCPUs (AMD EPYC).", "r²SCAN relaxation of the clean face in the DFT code (14 atoms): 8 s on 16 vCPUs (AMD EPYC).", "r²SCAN relaxation (84 atoms): 17 s on 16 vCPUs (AMD EPYC).", "r²SCAN single point, with a search for lower electronic states, in the DFT code (84 atoms): 181 s on 16 vCPUs (AMD EPYC).", "PBEsol single point, with a search for lower electronic states, in the DFT code (84 atoms): 124 s on 16 vCPUs (AMD EPYC).", "RPBE single point, with a search for lower electronic states, in the DFT code (84 atoms): 103 s on 16 vCPUs (AMD EPYC).", "r²SCAN vibrations in the DFT code, 4 runs (84 to 85 atoms): 19 to 120 s each on one H200.", "search for forms and paths on a learned potential (85 atoms): 386 s on 16 vCPUs (AMD EPYC).", "r²SCAN single points on proposed structures in the DFT code, 2 runs (85 atoms): 44 to 93 s each on 16 vCPUs (AMD EPYC).", "r²SCAN relaxation, 4 runs (85 atoms): 8 to 10 s each on one H200.", "r²SCAN climbing-image elastic band in the DFT code, 4 runs (85 atoms): 18 to 30 s each on one H200.", "r²SCAN climbing-image elastic band in the DFT code (85 atoms): 20 s on one H100.", "r²SCAN single point, with a search for lower electronic states, in the DFT code, 5 runs (85 atoms): 15 to 23 s each on one H200.", "PBEsol single point, with a search for lower electronic states, in the DFT code (85 atoms): 19 s on one H100.", "RPBE single point, with a search for lower electronic states, in the DFT code, 5 runs (85 atoms): 13 to 20 s each on one H200.", "PBEsol single point, with a search for lower electronic states, in the DFT code, 4 runs (85 atoms): 12 to 20 s each on one H200."]}